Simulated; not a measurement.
{"formula": "KCd4SbP2", "space_group": "R-3m", "property": "Mössbauer parameters", "of": {"nucleus": "121Sb"}, "method": {"name": "r²SCAN+rVV10", "program": "dft", "known_error": "In our tests its isomer shifts missed 16 measured ones by 0.5 mm/s on average, and its quadrupole couplings missed 83 measured ones of various elements, three of them Sb's, by 10% in the median."}, "notes": ["The parameters are for atoms at rest. Velocities are for the γ ray of 37.13 keV. The coupling is eQVzz, for the ground level's tabulated quadrupole moment Q of −543 mb (Stone, IAEA, INDC(NDS)-0833, 2021).", "The isomer shift is against InSb, from the density at the nucleus by a straight line that is fitted to the measured shifts of 16 sites. In our tests that line put InSb itself at +0.47 mm/s, and not at zero. How well it ranks similar crystals hasn't been tested.", "Spin–orbit coupling is left out, which can move the gradients at and beside Sb. In our tests it moved some heavy elements' by next to nothing, and Bi's in Bi₂Se₃ by over half.", "The remaining notes are on the crystal's structure and ground state.", "With spin–orbit coupling a gap in r²SCAN+rVV10 is usually too narrow, so it needn't be nearer the real one than the gap without."], "caution": "The crystal's structure or ground state is in some doubt; see the notes after the results.", "structure": {"cell": {"a": 4.449, "c": 36.522}, "sites": [["K", "3a", 0, 0, 0], ["Cd", "6c", 0, 0, 0.2036], ["Cd", "6c", 0, 0, 0.4045], ["Sb", "3b", 0, 0, 0.5], ["P", "6c", 0, 0, 0.2741]], "relaxed_in": "r²SCAN+rVV10", "starting_structure": "a calculated one, made by putting other elements into a structure from the Materials Project or the Crystallography Open Database and relaxing it with the learned potential PET-OMat"}, "values": {"sites": {"Sb": {"isomer_shift_mm_per_s": 0.58, "quadrupole_coupling_mm_per_s": -2.1, "Vzz_1e21_V_per_m2": 4.8, "asymmetry": 0, "Vzz_axis": "along c"}}}, "ground_state": {"method": "r²SCAN+rVV10", "program": "dft", "energy_above_hull_meV_per_atom": 4, "magnetic_order": "none"}, "notes_on_the_results": {"notes": ["By Löwdin's projections, Sb's valence shell holds 1.84 s and 4.73 p electrons, of which the p orbital along the axis of Vzz holds 1.58 electrons, and the two across it 1.57 each on average. These counts move charge from anions to cations, so they compare only between sites with like neighbours, and to about 0.03 electron. In our tests an imbalance of under 0.2 electron followed the gradient poorly. In a few test crystals an s electron was worth about −19 mm/s of shift, and a p electron +1.", "The remaining notes are on the crystal's structure and ground state.", "In r²SCAN+rVV10, a gap as narrow as this crystal's is often half the real one, or less."]}, "run_times": {"this_property": ["r²SCAN+rVV10 single point with electric field gradients (8 atoms, 196 k-points): 18 s on 4 vCPUs (Intel Xeon).", "r²SCAN+rVV10 single point (8 atoms, 196 k-points): 20 s on 4 vCPUs (Intel Xeon).", "Together these used 2.5 vCPU-minutes."]}}